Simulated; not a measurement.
{"formula": "FeCoGe4", "space_group": "I4/mcm", "property": "optical response and colour of a metal", "method": {"name": "r²SCAN", "program": "dft", "known_error": "In our tests on 21 metals, its reflectance near 633 nm missed the measured one by 4 percentage points in the median, but by 19 to 28 in copper, TiN and AuAl₂, and in an earlier test by 38 in VN."}, "notes": ["The spectrum is that of independent particles, without local fields or spin–orbit coupling. The free electrons' damping isn't calculated, but taken as 0.1 eV. The transitions between bands are smeared by 0.1 eV, and their lifetimes, which would smooth peaks and dips, are left out.", "A reflectance is a flat surface's at normal incidence, and the colour is that of its mirror reflection in daylight. They and ε are means over polarisations. The film is free-standing and has that mean ε, and the sunlight is AM1.5G. The sphere is far smaller than the wavelength, and a value for a range is a mean over photon energy.", "These are the figures of the magnetic order that is given, and can change much with that order. The plasma energy and colour can be far off if the moments are false.", "The lowest plasmon is taken as the first energy at which ε₁ rises through zero with an ε₂ under 2, or under 5 if that zero is sharp. The strongest peak of energy loss can lie far higher. Over 8 eV ε₁ often grazes zero, so the plasmon can be many eV wide, and another zero could have counted. Its energy hasn't been tested against measurement.", "The remaining notes are on the crystal's structure and ground state.", "r²SCAN puts the magnetic metals Cr, Fe and Co too low in energy beside many of their compounds, so one that has been made can seem unstable, most of all where that element is among its competing phases.", "r²SCAN can give a metal moments that are too large, or that the real one lacks, and can choose the wrong order."], "values": {"unscreened_plasma_energy_of_free_electrons_eV": 1.97, "polarisation_of_plasmon_and_onset": "none, as they are those of the mean ε", "lowest_plasmon_eV": 18.76, "interband_onset_eV": null, "reflectance_percent": {"450 nm": 55, "550 nm": 58, "633 nm": 61, "650 nm": 61}, "permittivity_at_633_nm": {"ε1": 5.1, "ε2": 35}, "interband_ε2": {"0.5 eV": 59, "0.75 eV": 44, "1 eV": 34, "1.25 eV": 42, "1.5 eV": 41, "2 eV": 34, "3 eV": 23, "5 eV": 15}, "colour_CIELAB": {"L*": 81, "a*": 2, "b*": 3, "C*": 4}, "sunlight_absorbed_by_an_opaque_piece_percent": 41, "daylight_through_a_10_nm_film_percent": 15, "width_of_hyperbolic_range_eV": 0.0, "absorption_of_a_small_sphere_in_water_um2_per_um3": {"400 to 700 nm": 9.4, "700 to 1350 nm": 2.9}, "mean_interband_ε2_from_800_to_2500_nm": 43}, "structure": {"cell": {"a": 5.775, "c": 10.34}, "sites": [["Fe", "4c", 0, 0, 0], ["Co", "4a", 0, 0, 0.25], ["Ge", "16l", 0.1566, 0.6566, 0.1324]], "relaxed_in": "r²SCAN", "starting_structure": "a calculated one from the Alexandria database"}, "ground_state": {"method": "r²SCAN", "program": "dft", "energy_above_hull_meV_per_atom": 201, "magnetic_order": "antiferromagnetic"}, "notes_on_the_results": {"notes": ["The mean ε₁ first rises through zero at 0.12 eV, but with an ε₂ of 183 that is too damped to count as a plasmon. The lowest zero that is sharp, or has little loss, is the plasmon at 18.76 eV.", "Up to 8 eV, the mean ε₂ of the transitions between bands has a local peak of 45 at 1.4 eV. It is already over 1 at 0.3 eV, the lowest energy that is looked at, so no onset is given. A clear window, in which it stays under 1 just above the plasmon, is looked for only where the plasmon lies under 5 eV.", "At 633 nm, depending on the polarisation, it reflects 62% across c and 58% along c, a contrast of 4 points.", "The absorption of a small sphere of it in water has no strong, clear peak between 0.5 and 5 eV, but rises to 33 μm² per μm³ by 5 eV. The sphere's plasmon needs ε₁ near −3.5 and a small ε₂.", "From 3.64 eV to 4.12 eV, ε₁ is negative for one polarisation and positive for another, and that is the widest of several such stretches. But to count as hyperbolic it has to be larger in size than ε₂ in both, and no such range is 0.05 eV wide. Within that stretch it comes nearest at 3.84 eV, where ε is 0.59 + 20i across c and −1.5 + 22i along c."]}, "run_times": {"this_property": ["r²SCAN single point with independent-particle optics (12 atoms, 600 k-points, 164 bands, k·p interpolation between the k-points, spin-polarised): 2.2 min on 16 vCPUs (AMD EPYC)."]}}